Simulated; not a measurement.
{"material": "Hf0.5Zr0.5O2 with Y on 12.5% of the cation sites and compensating vacancies on 3.12% of the O sites, as a (111) film at 0% biaxial strain", "series": ["Hf0.5Zr0.5O2 with 2n Y on cation sites and n anion vacancies, in a cell of 32 formula units, as a (111) film at 0% strain: the number n changes", "Hf0.5Zr0.5O2 with 4 X on cation sites and 2 anion vacancies, in a cell of 32 formula units, as a (111) film at 0% strain: the element X changes", "Fluorite oxides with 4 Y on cation sites and 2 anion vacancies, in a cell of 32 formula units, as a (111) film at 0% strain: the host changes", "Hf0.5Zr0.5O2 with 4 Y on cation sites and 2 anion vacancies, in a cell of 32 formula units, as a (111) film: the strain changes"], "method": "Plane-wave PAW DFT in our DFT code, with static nuclei, in a neutral periodic cell of 32 formula units, Hf14Zr14Y4O62. Structures were searched with the learned potential PET-MAD, which also proposed the steps, and relaxed on r²SCAN+rVV10's forces at the k-point (¼, ¼, ¼). Values in r²SCAN, PBEsol and LDA are each relaxed again in that functional, on its own lattice, and HSE06's are single points on the r²SCAN+rVV10 structures. Energies, gaps and charges are taken on four k-points that include Γ, after a search for lower electronic states, which also tries spin in the main method, and in the others if the gap is narrow. A gap is between the last filled and the first empty level there, a defect's included. The smooth cutoff is centred at 570 eV, or 510 eV in HSE06. The film is a bulk cell with no surfaces, whose plane is held at this strain from the same composition's stress-free polar phase (positive is tensile). It can stretch and shear out of that plane. The polar phase's long axis is a, its polar and spacer layers alternate along b, and its polar axis is c. Space groups are those of the pure oxides. Each phase was tested for a plateau by relaxing its atoms further, towards 0.001 eV/Å, and then its cell if they moved, and any fall of over 0.5 meV per formula unit was kept. The cations are in one fixed quasi-random arrangement. Coordinations are Hoppe's effective ones, with their weighted bond lengths. PET-MAD tried each compensating vacancy or guest anion on each site in turn, separately in each stress-free phase. With several such vacancies that reaches only a few of their arrangements, so a phase's lowest one may lie several to tens of meV per formula unit under the one that is given. The search for the tetragonal phase leans against forms in which Hf and Zr lose their eighth bond, and of two searches for a sevenfold phase, one that keeps it whole is preferred to one that half collapses. Each rival phase is clamped to the same plane, in the lowest of the orientations that fit it best. The polar phase has the film's named orientation, and is listed again in its own lowest one, which is the fair match for its rivals. Lattices are in the first one's axes. The orientations that are tried follow the pure phase's shape and symmetry, so with dopants or vacancies an untried one can lie lower. Only a second search, over more orientations, found the monoclinic phase. The first search's cell relaxed to a structure nearer to the tetragonal phase, and ended 84.1 meV per formula unit lower in r²SCAN+rVV10. The other methods keep the main one's orientations, which needn't be their lowest, as the functionals differ in how far they favour a denser one. A phase that wasn't found may last in an orientation that fits less well. Two cells' levels are lined up by the mean electrostatic potential at their O atoms. There is no vibrational, surface or interface energy.", "known_errors": ["The checks against measurements give mean differences, for r²SCAN+rVV10 unless another method is named. Our marks were set beforehand. A value's is in brackets, and changes between compositions or stresses have to be within 50% of their size, with 80% going the right way.", "The polar phase's lattice constants, against measured ones of HfO2 with Ce, Y or Zr and of ZrO2: 0.6% off on 16 values (mark 1%). This met our marks.", "The HSE06 gap, against a film of Hf0.5Zr0.5O2: 6% too high on 1 value (mark 10%). This met our marks.", "The tetragonal phase's energy over the monoclinic's at 0 K, against the heats of that change in hot HfO2 and ZrO2: 28% too high on 2 values (mark 30%); the change is 98% off. This missed our marks.", "Whether the dopants with which one lab found a high remanent polarisation (Y, La, Sr, Ba, Nd, Sm and Er) favour polar over monoclinic HfO2, at 6.25%, more than those with a low one (Al, Ga, In, Mg, Co and Ni): 42 of 42 pairs go the right way. This met our marks. The order within either group wasn't tested.", "Which way HfO2's phases move with more Y, Sr, Ba, Mg or Ce, against experiment: 5 of 6 go the right way. This met our marks. The wrong one is Mg's.", "Other dopants weren't checked, nor the effects of vacancies or strain.", "VASP's r²SCAN+rVV10 differs by 6% on 23 energies (of 36 meV per formula unit on average).", "In undoped crystals, on 33 energies (of 47 meV per formula unit on average), the differences from the RPA are 6% for r²SCAN+rVV10, 33% for r²SCAN, 13% for PBEsol, 35% for LDA and 50% for HSE06.", "A doped cell's stress-free phases are searched twice, the second time harder. So a lower form may remain.", "Another quasi-random arrangement of the dopants changed 84 energies between phases by 24% on average, and 28 meV per formula unit at most."], "doubts": ["Some of these results are doubtful; see the notes after them."], "energy_over_the_polar_phase_meV_per_formula_unit": {"monoclinic (P2₁/c)": {"r²SCAN+rVV10": 82.4, "r²SCAN": 79.5, "PBEsol": 75.8, "LDA": 82.9, "HSE06": 88.8, "methods_agree_on_the_sign": "yes"}, "antipolar orthorhombic (Pbca)": {"r²SCAN+rVV10": -3.2, "r²SCAN": -1.8, "PBEsol": -1.5, "LDA": -1.4, "HSE06": 0.1, "methods_agree_on_the_sign": "too close to tell"}, "tetragonal (P4₂/nmc)": {"r²SCAN+rVV10": -21.2, "r²SCAN": -15.2, "PBEsol": -19.9, "LDA": -32.0, "HSE06": -15.8, "methods_agree_on_the_sign": "yes"}, "best-oriented polar": {"r²SCAN+rVV10": 0.0, "r²SCAN": 0.0, "PBEsol": 0.0, "LDA": 0.0, "HSE06": 0.0, "methods_agree_on_the_sign": "too close to tell"}}, "lowest_of_these": {"r²SCAN+rVV10": "tetragonal", "r²SCAN": "tetragonal", "PBEsol": "tetragonal", "LDA": "tetragonal", "HSE06": "tetragonal"}, "changes": {"from": "Hf0.5Zr0.5O2 with Y on 12.5% of the cation sites and compensating vacancies on 3.12% of the O sites, stress-free", "the monoclinic (P2₁/c) phase's energy over that of the polar phase in the film's named orientation, in meV per formula unit": {"r²SCAN+rVV10": 96.6, "r²SCAN": 108.8, "PBEsol": 104.9, "LDA": 97.9, "HSE06": 128.6, "methods_agree_on_the_sign": "yes"}, "the antipolar orthorhombic (Pbca) phase's energy over that of the polar phase in the film's named orientation, in meV per formula unit": {"r²SCAN+rVV10": -0.9, "r²SCAN": -1.2, "PBEsol": -0.9, "LDA": -0.8, "HSE06": -0.7, "methods_agree_on_the_sign": "too close to tell"}, "the tetragonal (P4₂/nmc) phase's energy over that of the polar phase in the film's named orientation, in meV per formula unit": {"r²SCAN+rVV10": -4.5, "r²SCAN": -5.7, "PBEsol": -3.6, "LDA": 1.1, "HSE06": -4.2, "methods_agree_on_the_sign": "too close to tell"}, "the polar phase's gap, in eV": {"r²SCAN+rVV10": 0.0, "r²SCAN": 0.0, "PBEsol": 0.0, "LDA": 0.0, "HSE06": 0.0, "methods_agree_on_the_sign": "too close to tell"}, "the polar phase's last filled and first empty levels, in eV": {"HSE06": [0.01, 0.01]}}, "phases": {"polar orthorhombic (Pca2₁)": {"search": "PET-MAD relaxed 17 starts, of which 17 kept this phase, and r²SCAN+rVV10 refined 1.", "r²SCAN+rVV10": {"a_b_c_A": [5.248, 5.086, 5.134], "angles_deg": [89.8, 90.0, 90.0], "volume_per_cation_site_A3": 34.26, "by_element": {"Y": {"coordination": 6.8, "bond_A": 2.288, "bader_charge_e": 2.25}, "Hf": {"coordination": 6.5, "bond_A": 2.122, "bader_charge_e": 2.72}, "Zr": {"coordination": 6.6, "bond_A": 2.144, "bader_charge_e": 2.68}, "O": {"coordination": 3.4, "bond_A": 2.146, "bader_charge_e": -1.37}}, "mean_anion_shifts_from_fluorite_A": {"tetragonal_along_a": 0.305, "polar_along_c": 0.233, "antipolar_along_c": 0.226}, "mean_stress_in_the_plane_GPa": 0.5, "rms_shift_from_the_pure_phase_A": 0.19}, "r²SCAN": {"a_b_c_A": [5.264, 5.099, 5.147], "angles_deg": [89.8, 90.0, 90.0]}, "PBEsol": {"a_b_c_A": [5.238, 5.08, 5.126], "angles_deg": [89.8, 90.0, 90.0]}, "LDA": {"a_b_c_A": [5.188, 5.042, 5.085], "angles_deg": [89.8, 90.0, 90.0]}, "gap_eV": {"r²SCAN+rVV10": 4.18, "r²SCAN": 4.22, "PBEsol": 3.75, "LDA": 3.74, "HSE06": 5.31}, "lowest_sites_found": [{"what": "anion vacancy", "bonded_sites": ["Hf", "Y", "Zr"], "nearest_dopant_A": 2.0, "nearest_vacancy_A": 5.8}, {"what": "anion vacancy", "bonded_sites": ["Hf", "Hf", "Zr"], "nearest_dopant_A": 3.5, "nearest_vacancy_A": 5.8}]}, "monoclinic (P2₁/c)": {"search": "PET-MAD relaxed 14 starts, of which 6 kept this phase, and r²SCAN+rVV10 refined 7.", "r²SCAN+rVV10": {"a_b_c_A": [5.111, 5.284, 4.982], "angles_deg": [89.3, 93.3, 89.3], "volume_per_cation_site_A3": 33.57, "by_element": {"Y": {"coordination": 6.6, "bond_A": 2.271, "bader_charge_e": 2.25}, "Hf": {"coordination": 6.4, "bond_A": 2.103, "bader_charge_e": 2.7}, "Zr": {"coordination": 6.5, "bond_A": 2.13, "bader_charge_e": 2.67}, "O": {"coordination": 3.3, "bond_A": 2.125, "bader_charge_e": -1.36}}, "mean_stress_in_the_plane_GPa": -7.5}, "r²SCAN": {"a_b_c_A": [5.135, 5.293, 4.994], "angles_deg": [89.3, 93.2, 89.3]}, "PBEsol": {"a_b_c_A": [5.104, 5.279, 4.971], "angles_deg": [89.3, 93.3, 89.3]}, "LDA": {"a_b_c_A": [5.049, 5.242, 4.932], "angles_deg": [89.3, 93.4, 89.3]}, "gap_eV": {"r²SCAN+rVV10": 4.23, "r²SCAN": 4.31, "PBEsol": 3.74, "LDA": 3.68, "HSE06": 5.33}, "last_filled_and_first_empty_levels'_shifts_from_the_polar_phase_eV": {"HSE06": [-0.11, -0.1]}, "lowest_sites_found": [{"what": "anion vacancy", "bonded_sites": ["Hf", "Y", "Zr"], "nearest_dopant_A": 2.1, "nearest_vacancy_A": 5.5}, {"what": "anion vacancy", "bonded_sites": ["Hf", "Hf", "Zr"], "nearest_dopant_A": 3.4, "nearest_vacancy_A": 5.5}]}, "antipolar orthorhombic (Pbca)": {"search": "PET-MAD relaxed 22 starts, of which 22 kept this phase, and r²SCAN+rVV10 refined 3.", "r²SCAN+rVV10": {"a_b_c_A": [5.237, 5.064, 5.132], "angles_deg": [90.1, 90.1, 90.4], "volume_per_cation_site_A3": 34.03, "by_element": {"Y": {"coordination": 6.7, "bond_A": 2.281, "bader_charge_e": 2.25}, "Hf": {"coordination": 6.6, "bond_A": 2.123, "bader_charge_e": 2.72}, "Zr": {"coordination": 6.6, "bond_A": 2.141, "bader_charge_e": 2.68}, "O": {"coordination": 3.4, "bond_A": 2.143, "bader_charge_e": -1.36}}, "mean_stress_in_the_plane_GPa": -0.8}, "r²SCAN": {"a_b_c_A": [5.25, 5.077, 5.146], "angles_deg": [90.1, 90.2, 90.4]}, "PBEsol": {"a_b_c_A": [5.228, 5.058, 5.124], "angles_deg": [90.1, 90.1, 90.4]}, "LDA": {"a_b_c_A": [5.174, 5.023, 5.086], "angles_deg": [90.0, 90.1, 90.4]}, "gap_eV": {"r²SCAN+rVV10": 4.22, "r²SCAN": 4.26, "PBEsol": 3.76, "LDA": 3.8, "HSE06": 5.33}, "last_filled_and_first_empty_levels'_shifts_from_the_polar_phase_eV": {"HSE06": [-0.07, -0.05]}, "lowest_sites_found": [{"what": "anion vacancy", "bonded_sites": ["Hf", "Y", "Zr"], "nearest_dopant_A": 2.0, "nearest_vacancy_A": 5.3}, {"what": "anion vacancy", "bonded_sites": ["Hf", "Hf", "Zr"], "nearest_dopant_A": 3.5, "nearest_vacancy_A": 5.3}]}, "tetragonal (P4₂/nmc)": {"search": "PET-MAD relaxed 19 starts, of which 19 kept this phase, and r²SCAN+rVV10 refined 3.", "r²SCAN+rVV10": {"a_b_c_A": [5.123, 5.129, 5.156], "angles_deg": [89.1, 91.2, 90.9], "volume_per_cation_site_A3": 33.86, "by_element": {"Y": {"coordination": 7.6, "bond_A": 2.323, "bader_charge_e": 2.26}, "Hf": {"coordination": 6.6, "bond_A": 2.13, "bader_charge_e": 2.72}, "Zr": {"coordination": 6.9, "bond_A": 2.162, "bader_charge_e": 2.69}, "O": {"coordination": 3.5, "bond_A": 2.163, "bader_charge_e": -1.37}}, "mean_stress_in_the_plane_GPa": 1.1, "rms_shift_from_the_pure_phase_A": 0.35, "share_of_Hf_and_Zr_with_eight_bonds_of_those_that_vacancies_allow": 0.29}, "r²SCAN": {"a_b_c_A": [5.136, 5.142, 5.17], "angles_deg": [89.1, 91.2, 91.0]}, "PBEsol": {"a_b_c_A": [5.114, 5.122, 5.146], "angles_deg": [89.1, 91.2, 90.9]}, "LDA": {"a_b_c_A": [5.07, 5.079, 5.102], "angles_deg": [89.2, 91.1, 90.9]}, "gap_eV": {"r²SCAN+rVV10": 4.32, "r²SCAN": 4.33, "PBEsol": 3.81, "LDA": 3.82, "HSE06": 5.45}, "last_filled_and_first_empty_levels'_shifts_from_the_polar_phase_eV": {"HSE06": [-0.06, 0.08]}, "lowest_sites_found": [{"what": "anion vacancy", "bonded_sites": ["Hf", "Hf", "Zr", "Zr"], "nearest_dopant_A": 4.2, "nearest_vacancy_A": 5.8}, {"what": "anion vacancy", "bonded_sites": ["Hf", "Hf", "Zr", "Zr"], "nearest_dopant_A": 4.0, "nearest_vacancy_A": 5.8}]}, "best-oriented polar": {"search": "PET-MAD relaxed 22 starts, of which 22 kept this phase, and r²SCAN+rVV10 refined 4.", "r²SCAN+rVV10": {"a_b_c_A": [5.248, 5.086, 5.134], "angles_deg": [89.8, 90.0, 90.0], "volume_per_cation_site_A3": 34.26, "by_element": {"Y": {"coordination": 6.8, "bond_A": 2.288, "bader_charge_e": 2.25}, "Hf": {"coordination": 6.5, "bond_A": 2.122, "bader_charge_e": 2.72}, "Zr": {"coordination": 6.6, "bond_A": 2.144, "bader_charge_e": 2.68}, "O": {"coordination": 3.4, "bond_A": 2.146, "bader_charge_e": -1.37}}, "mean_stress_in_the_plane_GPa": 0.5}, "r²SCAN": {"a_b_c_A": [5.264, 5.099, 5.147], "angles_deg": [89.8, 90.0, 90.0]}, "PBEsol": {"a_b_c_A": [5.238, 5.08, 5.126], "angles_deg": [89.8, 90.0, 90.0]}, "LDA": {"a_b_c_A": [5.188, 5.042, 5.085], "angles_deg": [89.8, 90.0, 90.0]}, "gap_eV": {"r²SCAN+rVV10": 4.18, "r²SCAN": 4.22, "PBEsol": 3.75, "LDA": 3.74, "HSE06": 5.31}, "last_filled_and_first_empty_levels'_shifts_from_the_polar_phase_eV": {"HSE06": [0.0, 0.0]}}, "non-polar orthorhombic (Pbcn)": {"not_found": "It wasn't found without stress, so it wasn't tried as a film."}}, "r²SCAN+rVV10_structure_of_the_polar_phase": {"cell_A": [[10.496, 0.015, 0.016], [-0.014, 10.172, 0.016], [-0.014, 0.015, 10.268]], "fractional_positions": {"Y": "0.0139 0.0039 0.9991; 0.2376 0.5188 0.2703; 0.5008 0.5108 0.5017; 0.4869 0.7449 0.7516", "Hf": "0.0166 0.0103 0.4929; 0.9816 0.2419 0.7500; 0.0078 0.5052 0.5059; 0.9833 0.7417 0.2483; 0.2650 0.2442 0.4975; 0.2399 0.7478 0.5156; 0.5043 0.2355 0.2572; 0.4891 0.2478 0.7574; 0.5175 0.5066 0.9933; 0.4915 0.7365 0.2329; 0.7398 0.0088 0.7527; 0.7672 0.2421 0.0008; 0.7698 0.2438 0.4973; 0.7685 0.7357 0.9941", "Zr": "0.9851 0.2440 0.2453; 0.0186 0.5064 0.0024; 0.9806 0.7398 0.7498; 0.2360 0.0102 0.2484; 0.2373 0.0088 0.7381; 0.2591 0.2310 0.9821; 0.2333 0.5080 0.7499; 0.2641 0.7401 0.0001; 0.5185 0.0071 0.0015; 0.5205 0.0198 0.5198; 0.7400 0.0030 0.2508; 0.7310 0.5070 0.2495; 0.7339 0.5087 0.7473; 0.7608 0.7399 0.4965", "O": "0.1416 0.1465 0.1219; 0.1190 0.1502 0.3721; 0.1349 0.1418 0.6172; 0.1230 0.1452 0.8612; 0.0827 0.4010 0.1754; 0.1735 0.4130 0.4522; 0.0635 0.4080 0.6861; 0.1856 0.4055 0.9314; 0.1300 0.6525 0.1276; 0.1028 0.6466 0.3851; 0.1225 0.6395 0.6311; 0.1152 0.6383 0.8774; 0.0729 0.9066 0.1858; 0.1825 0.9128 0.4190; 0.0818 0.8945 0.6553; 0.1873 0.8952 0.9004; 0.3870 0.1410 0.1276; 0.3758 0.0973 0.3808; 0.3884 0.1290 0.6271; 0.3684 0.0990 0.8724; 0.3928 0.3574 0.3700; 0.3242 0.3512 0.6654; 0.4267 0.3409 0.9270; 0.3892 0.6018 0.1268; 0.3654 0.6745 0.3809; 0.3599 0.6170 0.6279; 0.3646 0.6025 0.8814; 0.3265 0.8519 0.1743; 0.3445 0.8775 0.6252; 0.4330 0.8417 0.9415; 0.6420 0.1395 0.1292; 0.6222 0.1405 0.3819; 0.6383 0.1510 0.6269; 0.6163 0.1442 0.8784; 0.5608 0.4011 0.1656; 0.6693 0.3928 0.4128; 0.5687 0.4095 0.6860; 0.6809 0.4032 0.9256; 0.6338 0.6399 0.1197; 0.6135 0.6448 0.3642; 0.6358 0.6426 0.6202; 0.6245 0.6385 0.8770; 0.5687 0.9113 0.1794; 0.6547 0.8970 0.4256; 0.5765 0.9250 0.6833; 0.6831 0.9076 0.9281; 0.8824 0.1113 0.1305; 0.8668 0.1061 0.3778; 0.8888 0.1041 0.6249; 0.8621 0.1144 0.8724; 0.8206 0.3472 0.1725; 0.9281 0.3440 0.4223; 0.8200 0.3430 0.6694; 0.9352 0.3382 0.9287; 0.8842 0.6070 0.1247; 0.8602 0.6045 0.3754; 0.8796 0.6079 0.6250; 0.8682 0.5983 0.8744; 0.8190 0.8412 0.1698; 0.9215 0.8494 0.4188; 0.8200 0.8453 0.6723; 0.9251 0.8326 0.9167"}}, "notes_on_the_results": {"doubts": ["The cell that is listed as the monoclinic phase is strongly distorted, and lies 27% of the way to the polar phase.", "The cell that is listed as tetragonal is so only on average. It has distorted with the cell's own period, and only 29% of the Hf and Zr that could have eight bonds keep them. An undistorted tetragonal phase would lie higher."]}, "run_times": ["one phase's search with PET-MAD, and its r²SCAN+rVV10 relaxations in our DFT code, 5 runs (94 atoms): 1,120 to 3,285 s each on 4 vCPUs (AMD EPYC).", "one phase's search with PET-MAD, and its r²SCAN+rVV10 relaxations in our DFT code, 5 runs (94 atoms): 1,844 to 5,693 s each on 8 vCPUs (AMD EPYC).", "tighter r²SCAN+rVV10 relaxations of the phases in our DFT code, 6 runs (94 atoms): 63 to 157 s each on 8 vCPUs (AMD EPYC, AMD EPYC 9755).", "one phase's r²SCAN+rVV10 relaxations in our DFT code as a clamped film, with starts and steps from PET-MAD, 6 runs (94 atoms): 221 to 1,056 s each on 8 vCPUs (AMD EPYC, AMD EPYC 9755, Intel Xeon).", "r²SCAN+rVV10 single points in our DFT code, with a search for lower electronic states and Bader charges (94 atoms): 1,168 s on 8 vCPUs (AMD EPYC).", "the phases, bands and saddle relaxed again in r²SCAN, in our DFT code, with steps from PET-MAD, 2 runs (94 atoms): 120 to 784 s each on 8 vCPUs (AMD EPYC, AMD EPYC 9755).", "tighter r²SCAN relaxations of the phases in our DFT code, 2 runs (94 atoms): 61 to 231 s each on 8 vCPUs (AMD EPYC, AMD EPYC 9755).", "r²SCAN single points in our DFT code, with a search for lower electronic states (94 atoms): 500 s on 8 vCPUs (AMD EPYC).", "the phases, bands and saddle relaxed again in PBEsol, in our DFT code, with steps from PET-MAD, 2 runs (94 atoms): 100 to 546 s each on 8 vCPUs (AMD EPYC, AMD EPYC 9755).", "tighter PBEsol relaxations of the phases in our DFT code, 2 runs (94 atoms): 47 to 239 s each on 8 vCPUs (AMD EPYC, AMD EPYC 9755).", "PBEsol single points in our DFT code, with a search for lower electronic states (94 atoms): 138 s on 8 vCPUs (AMD EPYC).", "the phases, bands and saddle relaxed again in LDA, in our DFT code, with steps from PET-MAD, 2 runs (94 atoms): 87 to 495 s each on 8 vCPUs (AMD EPYC, AMD EPYC 9755).", "tighter LDA relaxations of the phases in our DFT code, 2 runs (94 atoms): 65 to 150 s each on 8 vCPUs (AMD EPYC, AMD EPYC 9755).", "LDA single points in our DFT code, with a search for lower electronic states (94 atoms): 135 s on 8 vCPUs (AMD EPYC).", "HSE06 single points in our DFT code, with a search for lower electronic states, 2 runs (94 atoms): 60 to 68 s each on one H100."]}